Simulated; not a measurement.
{"formula": "LiH", "space_group": "Fm-3m", "property": "sound speeds, the Debye temperature, and rough estimates of the thermal conductivity", "method": {"name": "Christoffel's equation for sound, starting from the crystal as relaxed in rVV10", "program": "VASP 6.6.1", "run_in": "rVV10", "by_quantity": ["Debye temperature, longitudinal speed of sound, transverse speed of sound: rVV10, from the elastic constants"], "in_general": "The elastic constants, from strained cells in the ground state's own method, give the speeds and the Debye temperature. Cahill's model gives the conductivity of a glass, and Slack's formula a rough one for the crystal, with no scattering calculated and the anharmonicity guessed from Poisson's ratio. In our test on 51 measured crystals, with r²SCAN's elastic constants, Slack's was typically off by a factor of 2.6, either way. The ground state's own program gives the stresses. Our own scripts fit the elastic constants to them, and apply the published formulas."}, "structure": {"cell": {"a": 4}, "sites": [["Li", "4a", 0, 0, 0], ["H", "4b", 0.5, 0.5, 0.5]], "relaxed_in": "rVV10", "starting_structure": "a measured one, of the deuterated compound, from the Crystallography Open Database"}, "values": {"longitudinal_sound_speed_of_a_polycrystal_in_km/s": 10.61, "shear_sound_speed_of_a_polycrystal_in_km/s": 7.16, "Debye_mean_of_the_sound_speeds_in_km/s": 7.77, "highest_sound_speed_in_any_direction_in_km/s": 11.24, "lowest_sound_speed_in_any_direction_in_km/s": 6.25, "acoustic_impedance_of_a_polycrystal_in_MRayl": 8.8, "Debye_temperature_from_the_elastic_constants_in_K": 1157, "least_lattice_thermal_conductivity_at_300_K_by_Cahill's_model_in_W/(m_K)": 1.88, "lattice_thermal_conductivity_at_300_K_by_Slack's_formula_in_W/(m_K)": 103.1}, "notes_on_the_results": {"notes": ["Sound, from the elastic constants by VASP's rVV10: in a polycrystal 10.61 km/s lengthwise and 7.16 in shear, from a bulk modulus of 36.5 GPa, a shear modulus of 42.3 GPa and a density of 0.83 g/cm³. Its acoustic impedance is 8.8 MRayl.", "The three waves' speeds in km/s are 9.82, 7.84 and 7.84 along a. Over all directions they range from 6.25 to 11.24.", "Debye temperature: 1157 K, from a mean speed of 7.77 km/s, which is over the single crystal's directions and weights the slowest waves most.", "Cahill's model gives 1.88 W/(m K) at 300 K for the conductivity that its lattice would have as a glass, which is roughly the least that it could have.", "Slack's formula gives 100 W/(m K) at 300 K, for 2 atoms in the primitive cell and a Grüneisen parameter of 0.93, which is only guessed from Poisson's ratio, 0.08. No scattering of phonons was calculated."]}, "run_times": {"this_calculation": ["The learned potential PET-OMat, finite-difference Hessian to precondition DFT's relaxation, 2 runs (2 atoms): 1 s each on 4 vCPUs (AMD EPYC).", "VASP, rVV10 relaxation in a fixed cell for the elastic constants, 2 runs (2 atoms, 10×10×10 k-mesh, 1 step): 8 to 10 s each on 16 vCPUs (AMD EPYC).", "Together these used 4.9 vCPU-minutes."]}}